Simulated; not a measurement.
{"formula": "MgAl2S4", "space_group": "R-3m", "property": "point defect", "of": {"defect": "Al vacancy"}, "method": {"name": "HSE06 supercell at one k-point, with the atoms held where r²SCAN+rVV10 left them after a search in PBEsol, and corrected for its size", "program": "VASP 6.6.1, with our DFT code for the band gap and the permittivities, and pydefect 0.10.1 for the correction"}, "notes": ["Charges from +1 to −3 were calculated, in a supercell of 49 atoms whose images lie 9.8 Å apart. There, at one mean-value k-point, away from Γ, VASP relaxed 29 defect structures with PBEsol, and then, with r²SCAN+rVV10, the best at each charge that the defect held. A relaxation stops, often at its first step in the second functional, once it is predicted to gain under 4 meV more in the first or 8 meV in the second, and that gain is counted. One that runs out of steps may have up to 50 meV left. The size correction (after Kumagai and Oba) uses a static permittivity of 5.8 to 8.6 by axis.", "At a charge of −1 or above, the vacancy's holes can bond the anions around it in many ways. So further starting structures brought those anions together, or moved one towards the empty site. The most promising new structures, if any, were also relaxed in r²SCAN+rVV10, and count where it finds them clearly lower. A still lower one isn't ruled out.", "Only the nearest neighbours are listed, so longer bonds may be left out.", "The remaining notes are on the crystal's structure and ground state.", "The gap in r²SCAN+rVV10 is typically 20 to 30% too narrow, by our tests."], "caution": "Some of these results are doubtful; see the notes after them.", "values": {"host_band_gap_eV": 2.98, "stable_charges": [1, -1, -3], "further_charges_may_be_stable": true, "transition_levels": [{"charges": "+1/-1", "above_valence_band_eV": 0.96, "below_conduction_band_eV": 2.02}, {"charges": "-1/-3", "above_valence_band_eV": 1.69, "below_conduction_band_eV": 1.29}]}, "structure": {"cell": {"a": 3.685, "c": 36.643}, "sites": [["Mg", "3a", 0, 0, 0], ["Al", "6c", 0, 0, 0.2369], ["S", "6c", 0, 0, 0.1224], ["S", "6c", 0, 0, 0.2957]], "relaxed_in": "r²SCAN+rVV10", "starting_structure": "a calculated one from the Materials Project"}, "ground_state": {"method": "r²SCAN+rVV10", "program": "our DFT code", "energy_above_hull_meV_per_atom": 38, "magnetic_order": "none"}, "notes_on_the_results": {"notes": ["VASP then ran HSE06 on five of the defect's structures and on the perfect cell, with the atoms held. Those are the states that were stable in r²SCAN or might become so, and the hybrid hasn't tested any other charge. The valence-band top is the perfect cell's highest level, moved by r²SCAN's step from its k-point to the true top, and the gap of 3.0 eV is HSE06's by our DFT code.", "As the Fermi level rises through the gap, the defect's charge goes from +1 to −1, then −3. (+1/−1) lies 0.96 eV above the valence-band top and 2.02 eV below the conduction-band bottom. It takes more than one electron at once, but there the charge 0 lies 0.03 eV higher, so near that a negative U isn't shown. (−1/−3) lies 1.69 eV above the valence-band top and 1.29 eV below the conduction-band bottom. It takes more than one electron at once (negative U), and there the charge −2 lies 0.19 eV higher.", "Counting from the valence-band top, the study from r²SCAN+rVV10's energies, in the same gap, has (+1/0) at 0.85 eV; (0/−1) at 0.97 eV; (−1/−3) at 1.60 eV.", "At a charge of −3, its 4 nearest S (at first 2.16 to 2.33 Å away) move by up to 0.2 Å outwards and 0.1 Å inwards. At a charge of −1, one S atom nearby moves 1.0 Å towards the site, and then has 1 S at 2.09 Å and 2 Al at 2.38 Å, while one other S atom moves 0.7 Å towards the site. At a charge of +1, one S atom nearby moves 2.0 Å, and then has 2 S at 2.14 Å.", "HSE06 often makes so wide a gap too narrow, by a few tenths of an eV or, in the widest, by over 2 eV, so levels may lie further from one edge or both than is given, and one just inside the true gap may be missed.", "The remaining notes are on the crystal's structure and ground state.", "The crystal lies 38 meV per atom above another structure of this formula, a measured one (COD 1536643) in space group Pnma."], "on_the_method": {"known_error": "This sort of defect wasn't checked systematically, but donors' levels deeper than 0.1 eV were 0.3 eV from measured ones on average, and anion vacancies' 0.5 eV."}}, "run_times": {"this_property": ["Our DFT code, r²SCAN single point, 2 runs (7 atoms): 4 s (100 k-points) and 5 s (256 k-points) on 4 vCPUs (AMD EPYC).", "Our DFT code, r²SCAN single point with band energies, 2 runs (7 atoms, 100 k-points): 4 s (bands at 19 k-points) and 5 s (bands at 59 k-points) on 4 vCPUs (AMD EPYC).", "Our DFT code, HSE06 single point with band energies (7 atoms, 100 k-points, bands at 2 k-points): 28 s on 16 vCPUs (AMD EPYC).", "Our DFT code, r²SCAN single point with band energies (7 atoms, 128 k-points, bands at 4 k-points): 8 s on 4 vCPUs (AMD EPYC).", "Our DFT code, r²SCAN DFPT Γ-point phonons, permittivity and Born charges with their ground state (7 atoms, 121 k-points, further k-points of its own for the field's response): 15 s on 16 vCPUs (AMD EPYC).", "pydefect, finite-size charge corrections, 35 runs: 2 to 3 s each on 4 vCPUs, summing to 74 s.", "Its runs, timed or not, include those on the perfect crystal, and the semilocal search for the defect's structures."]}}